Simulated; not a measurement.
{"formula": "Na2V3SeS6", "space_group": "Amm2", "property": "magnetic ground state among collinear orders", "method": {"name": "r²SCAN", "program": "dft", "known_error": "On insulators without a U in our tests, it told rightly whether a magnet has a net moment or is an antiferromagnet in 124 of 135, missed measured ordered moments by 0.4 μB on average, and gave an order to 9 of 22 that really have none. Its competing phases and elements may have used any of our builds. Put on one zero, their energies agreed within 0.13 meV per atom in nine of ten, but about one magnetic run in fifty ended in another state."}, "notes": ["The moments are spins alone, and a site's is that within a sphere whose radius is about 0.4 of its atom's shortest bond.", "A label such as V1 counts that element's sites, in the structure's order."], "caution": "Some of these results are doubtful; see the notes after them.", "values": {"magnetic_order": "antiferromagnetic", "kind_of_order_is_decided_in_this_method": true, "net_moment_μB_per_formula_unit": 0.0, "site_moments_μB": {"V1": [0.98, -0.98], "V2": [1.1, -1.1], "S1": [0.08, -0.08]}, "list_of_orders": [{"order": "the ground state's order (spins opposed in all of the V1–V2 pairs at 3.21 Å, all of the V2–V2 pairs at 3.27 Å and all of the V1–V1 pairs at 7.69 Å)", "energy_meV_per_magnetic_atom": -91}, {"order": "spins opposed in half of the V1–V2 pairs at 3.21 Å, half of the V2–V2 pairs at 3.27 Å and all of the V1–V1 pairs at 7.69 Å", "energy_meV_per_magnetic_atom": -88}, {"order": "spins opposed in all of the V1–V2 pairs at 3.21 Å, all of the V2–V2 pairs at 3.27 Å and none of the V1–V1 pairs at 7.69 Å", "energy_meV_per_magnetic_atom": -88}, {"order": "parallel spins (0.3 μB on V)", "energy_meV_per_magnetic_atom": 0}]}, "structure": {"cell": {"a": 7.695, "b": 9.819, "c": 5.794}, "sites": [["Na", "4d", 0, 0.2446, 0], ["V", "2b", 0.5, 0, 0.4069], ["V", "4e", 0.5, 0.1729, 0.9198], ["Se", "2a", 0, 0, 0.7404], ["S", "4c", 0.3241, 0, 0.746], ["S", "8f", 0.3093, 0.1665, 0.2481]], "relaxed_in": "r²SCAN", "starting_structure": "a calculated one, made by putting other elements into a structure from the Materials Project or the Crystallography Open Database and relaxing it with the learned potential PET-OMat"}, "ground_state": {"method": "r²SCAN", "program": "dft", "energy_above_hull_meV_per_atom": 39}, "notes_on_the_results": {"notes": ["By their coarse meshes of k-points, the list's energies can be several meV off.", "The crystal's relaxation began in space group P-62m with 12 atoms in the primitive cell, and didn't keep that symmetry.", "Spins are opposed in all of the V1–V2 pairs at 3.21 Å and in all of the V2–V2 pairs at 3.27 Å. The spins form (120) layers 1.3 to 1.4 Å apart, three up and three down. In the usual hexagonal axes of the undistorted crystal, they are (101) layers.", "No state is clearly lower than this one, of those found from 30 collinear starts. The list's distances and energies, per V, are from rougher runs with fewer k-points, on one structure close to the final one. With the two compared states relaxed and with the full k-points, this state lies 73 meV per V below parallel spins. With the full k-points, and relaxed, the order that promised the most (at −88 in the rougher runs) lies 0.5 meV per V below this state. The list leaves out further states.", "Parallel spins end 45 meV per V lower from a later start than from their first one, which may come from another structure, other moments or another filling of the orbitals.", "Calculated moments can open a gap as narrow as this crystal's in one that is really a metal, as r²SCAN's do in TaSe₂, though a real gap may also be wider."]}}